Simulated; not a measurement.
{"formula": "Ca2AgWO6", "space_group": "P2_1/c", "property": "magnetic ground state among collinear orders", "method": {"name": "r²SCAN", "program": "dft", "known_error": "On insulators without a U in our tests, it told rightly whether a magnet has a net moment or is an antiferromagnet in 124 of 135, missed measured ordered moments by 0.4 μB on average, and gave an order to 9 of 22 that really have none. Its competing phases and elements may have used any of our builds. Put on one zero, their energies agreed within 0.13 meV per atom in nine of ten, but about one magnetic run in fifty ended in another state."}, "notes": ["The moments are spins alone, and a site's is that within a sphere whose radius is about 0.4 of its atom's shortest bond.", "A label such as O1 counts that element's sites, in the structure's order.", "The values with spin–orbit coupling rest on a further run, with no atom moved and the spins started along c. All the others leave it out."], "caution": "Some of these results are doubtful; see the notes after them.", "structure": {"cell": {"a": 5.573, "b": 5.919, "c": 9.352, "beta": 125.61}, "sites": [["Ag", "2a", 0, 0, 0], ["Ca", "4e", 0.2324, 0.0663, 0.7465], ["W", "2d", 0.5, 0, 0.5], ["O", "4e", 0.1633, 0.1629, 0.4503], ["O", "4e", 0.2802, 0.7258, 0.4327], ["O", "4e", 0.3761, 0.0532, 0.2604]], "relaxed_in": "r²SCAN", "starting_structure": "a calculated one from the Materials Project"}, "values": {"magnetic_order": "antiferromagnetic", "kind_of_order_is_decided_in_this_method": true, "net_moment_μB_per_formula_unit": 0.0, "site_moments_μB": {"Ag": [0.39, -0.39], "O1": [0.04, -0.04], "O2": [0.05, -0.05], "O3": [0.11, -0.11]}, "with_spin_orbit": {"sizes_of_spin_moments_μB": {"Ag": 0.38}}, "without_it_on_the_same_k_points": {"sizes_of_spin_moments_μB": {"Ag": 0.39}}, "list_of_orders": [{"order": "the ground state's order (spins opposed in all of the Ag–Ag pairs at 5.54 Å, all at 5.57 Å, none at 5.60 Å and none at 5.91 Å)", "energy_meV_per_magnetic_atom": -8.4}, {"order": "spins opposed in half of the Ag–Ag pairs at 5.54 Å, all at 5.57 Å, half at 5.60 Å and all at 5.91 Å", "energy_meV_per_magnetic_atom": -6.2}, {"order": "spins opposed in half of the Ag–Ag pairs at 5.54 Å, none at 5.57 Å, half at 5.60 Å and none at 5.91 Å", "energy_meV_per_magnetic_atom": -5.4}, {"order": "spins opposed in none of the Ag–Ag pairs at 5.54 Å, all at 5.57 Å, all at 5.60 Å and none at 5.91 Å", "energy_meV_per_magnetic_atom": -3.7}, {"order": "parallel spins", "energy_meV_per_magnetic_atom": 0}]}, "ground_state": {"method": "r²SCAN", "program": "dft", "energy_above_hull_meV_per_atom": 77}, "notes_on_the_results": {"notes": ["By their coarse meshes of k-points, the list's energies can be several meV off.", "In a separate calculation of its elastic constants at 0 K, a strain lowered the structure's energy, so it came out mechanically unstable. These values are for it undistorted.", "Learned potentials relaxed some other structures of this formula and put them higher, and DFT didn't calculate them, so one may still be lower.", "Spins are opposed in all of the Ag–Ag pairs at 5.53 Å and in all at 5.57 Å. The spins form alternating (1 0 −2) layers, 4.5 Å apart.", "This is the lowest state found from 12 collinear starts. The list's distances and energies, per Ag, are from rougher runs with fewer k-points, on the structure relaxed from parallel spins. With the two compared states relaxed and with the full k-points, this state lies 9.6 meV per Ag below parallel spins. The list leaves out further states, from −1.1 up. In the list, the states at −6.2 and 0 are metals.", "Without a U, the gap in r²SCAN of a compound with moments on an open d shell can be several times too narrow."]}}